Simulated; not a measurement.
{"formula": "HgCdSe2", "space_group": "I-42d", "property": "piezoelectric response", "method": {"name": "r²SCAN+rVV10, from the Berry phases and stresses of strained cells, the Born charges and the vibrations at Γ, at 0 K, with the response to a field in r²SCAN", "program": "dft", "known_error": "In our tests of r²SCAN on three crystals like wurtzite, d₃₃ was 2 to 20% from the measured one, and a soft crystal's coefficients, or those whose electrons' and atoms' parts largely cancel, can be much further off."}, "notes": ["The coefficients are the independent ones of one domain, in Voigt's notation, with x along a and y in the plane of a and b. e is for a held strain, and d for a free crystal. Both change sign in the inverted crystal.", "The values leave out spin–orbit coupling.", "The remaining notes are on the crystal's structure and ground state.", "The ground state's two gaps alone don't show whether spin–orbit coupling has inverted the bands."], "caution": "Some of these results are doubtful; see the notes after them.", "structure": {"cell": {"a": 6.117, "c": 12.268}, "sites": [["Hg", "4a", 0, 0, 0], ["Cd", "4b", 0, 0, 0.5], ["Se", "8d", 0.2531, 0.25, 0.125]], "relaxed_in": "r²SCAN+rVV10", "starting_structure": "a calculated one from the Alexandria database"}, "values": {"largest_longitudinal_e_C_per_m2": null, "largest_longitudinal_d_pC_per_N": null, "largest_shear_d_pC_per_N": null, "size_of_hydrostatic_d_pC_per_N": null, "largest_longitudinal_g_mV_m_per_N": null, "largest_thickness_coupling_k2_percent": null, "largest_shear_thickness_coupling_k2_percent": null, "largest_clamped_film_e31f_C_per_m2": null, "largest_harvesting_figure_GPa": null, "e_C_per_m2": null, "d_pC_per_N": null}, "ground_state": {"method": "r²SCAN+rVV10", "program": "dft", "energy_above_hull_meV_per_atom": 17, "magnetic_order": "none"}, "notes_on_the_results": {"notes": ["The numbers that follow are only as calculated, and are too unsure to count as results. In r²SCAN+rVV10 the least direct gap is only 0.16 eV, under our limit of 0.3 eV, below which the response to a field may not be converged.", "Piezoelectric stress coefficients, with x along a and y in the plane of a and b: e₁₄ = 0.27 and e₃₆ = 0.30 C/m². Strain coefficients, for a free crystal, as calculated but too unsure to count: d₁₄ = 13.2 and d₃₆ = 14.8 pC/N.", "Elastic constants, with the atoms free and no field: C₁₁ = 63.2, C₁₂ = 49.1, C₁₃ = 49.3, C₃₃ = 63.9, C₄₄ = 20.4 and C₆₆ = 20.3 GPa.", "The longitudinal e is largest in size along (x, y, z) = (0.58, 0.58, 0.58), at +0.32 C/m². Of that, −0.97 comes from the electrons with the atoms held, and +1.29 from the atoms' shifts, to which the vibration at 147 cm⁻¹ (63% Se and 28% Cd, by kinetic energy) gives +0.67.", "A plate's most nearly longitudinal thickness vibration has a coupling k² of up to 0.8%, with the plate's normal along (x, y, z) = (0.58, 0.58, 0.57). Along it, the static permittivity with the cell held is 17.4, and the stiffness against stretching is 81 GPa. A shear thickness vibration's k² is up to 2.5%, with the normal along (x, y, z) = (0.72, 0.00, 0.70). Its motion is along (x, y, z) = (0.00, 1.00, 0.00), with an e of 0.28 C/m² in size and a stiffness at zero field of 20.4 GPa. The static permittivity along that normal is 17.7.", "In a film that its substrate holds in the plane, the transverse coefficient e₃₁,f, which is the charge on its faces for a stretch in the plane, is up to 0.33 C/m² in size, with the film's normal along (x, y, z) = (0.58, 0.58, 0.57). With that normal, e₃₁,f is −0.33 C/m² for a stretch along (x, y, z) = (0.71, −0.71, 0.00), against −0.32 for one across that. Of the −0.33, +0.97 comes from the electrons with the atoms held, and −1.30 from the atoms' shifts. The harvesting figure e₃₁,f²/ε is up to 0.70 GPa, with the normal along (x, y, z) = (0.58, 0.58, 0.56), where the film's relative permittivity is 17.5.", "In size, the largest longitudinal d is 7.9 pC/N, along (x, y, z) = (0.58, 0.58, 0.58). The largest voltage coefficient g of a plate with electrodes on its faces, which is d over the free crystal's permittivity, both along its normal, is 50.3 mV m/N, along (x, y, z) = (0.58, 0.58, 0.56). The largest shear coefficient of any cut is 14.8 pC/N in size, with the field along c, and the shear in the plane normal to the field. The crystal isn't polar, so an equal pressure on all sides gives no polarisation.", "The electrons' and the atoms' parts largely cancel, so e and the figures that follow from it are rough.", "A run warned that its k-mesh is coarse for the Berry phase, since the states at two neighbouring points overlap by only 0.74. So e and the figures that follow from it may be off, by an amount that we haven't tested.", "The remaining notes are on the crystal's structure and ground state.", "In r²SCAN+rVV10, a gap as narrow as this crystal's is often half the real one, or less."]}, "run_times": {"this_property": ["r²SCAN+rVV10 finite-difference Γ-point phonons with their ground state (8 atoms, 200 k-points): 91 s on 16 vCPUs (Intel Xeon).", "r²SCAN DFPT permittivity and Born charges with their ground state (8 atoms, 200 k-points, 8×8×8 k-mesh for the density and further k-points of its own for the field's response): 86 s on 16 vCPUs (Intel Xeon).", "r²SCAN+rVV10 single point with Berry-phase polarisation (8 atoms, 8×8×8 k-mesh): 50 s on 4 vCPUs (Intel Xeon).", "r²SCAN+rVV10 single point with Berry-phase polarisation, 4 runs (8 atoms, 8×8×8 k-mesh): 11 to 16 s each on 16 vCPUs (AMD EPYC), summing to 58 s.", "Together these used 66 vCPU-minutes."]}}